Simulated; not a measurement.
{"formula": "Cu4ZrSe4", "space_group": "I-42m", "property": "spin–orbit splittings at the band edges", "method": {"name": "r²SCAN with spin–orbit coupling", "program": "dft", "known_error": "In our tests on 11 semiconductors with no atom heavier than tellurium, r²SCAN's split-off energies were typically 5% under the measured ones (in Carrier and Wei, arXiv:cond-mat/0403409), while its gaps are usually too narrow, and its spin splittings have had only one test against measurement (Sakano et al., arXiv:1205.3005)."}, "notes": ["The bands, and so the gap, were made self-consistent with spin–orbit coupling, with no atom moved.", "The remaining notes are on the crystal's structure and ground state.", "r²SCAN puts Cu's and Ag's filled d levels too high, so such a compound's gap is typically 0.6 to 1.1 eV too narrow, and can close."], "structure": {"cell": {"a": 5.722, "c": 11.45}, "sites": [["Cu", "4c", 0, 0.5, 0], ["Cu", "4e", 0, 0, 0.2463], ["Zr", "2a", 0, 0, 0], ["Se", "8i", 0.2439, 0.2439, 0.3722]], "relaxed_in": "r²SCAN", "starting_structure": "a calculated one from the Alexandria database"}, "values": {"r²SCAN_gap_without_the_coupling_eV": 1.64, "r²SCAN_gap_with_the_coupling_eV": 1.63, "valence_top_at": "Γ", "conduction_bottom_at": "Γ", "valence_spin_splitting_meV": 0, "valence_spin_splitting_coefficient_α_eV_Å": "under 0.05", "conduction_spin_splitting_meV": 0, "conduction_spin_splitting_coefficient_α_eV_Å": "under 0.05"}, "ground_state": {"method": "r²SCAN", "program": "dft", "energy_above_hull_meV_per_atom": 53, "magnetic_order": "none"}, "notes_on_the_results": {"notes": ["Without the coupling, the valence edge at Γ has three levels within 104 meV. With it, the second pair of levels there lies 12 meV lower than the first, and the third 110 meV lower. The closest fit to one threefold level has a split-off energy of 17 meV. That doesn't count as a value, since unrelated levels can fit so small an energy by chance.", "Without the coupling, the conduction edge isn't a threefold level that lies clear of the other bands, so it gets no split-off energy.", "Spins at the valence edge: the band's two branches lie within 1 meV of each other. Near Γ they have no splitting that is linear in k, or one with a coefficient under 0.05 eV Å. The fit gives about 0.044, which is too small to be resolved here.", "Spins at the conduction edge: the band's two branches lie within 1 meV of each other. Near Γ they have no splitting that is linear in k, or one with a coefficient under 0.05 eV Å. The fit gives about 0.025, which is too small to be resolved here."]}, "run_times": {"this_property": ["r²SCAN+SOC single point with band energies (9 atoms, 75 k-points, with a search for the band edges over many further k-points): 35 s on 16 vCPUs (AMD EPYC)."]}}